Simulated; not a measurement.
{"material": "amorphous SiO₂/largely crystalline HfO₂ with an oxide layer of 75% Rb and 25% Ga", "family": "dipole layers between amorphous silica and largely crystalline hafnia", "design": {"dopant": "Ga", "codopant": "Rb", "share": 75}, "added_cations_1e14_per_cm2": {"Ga": 1.81, "Rb": 5.44}, "method": "Learned potentials made this structure. NEP89 quenched the two films, and PET-MAD relaxed them, and then, with every mass set to 25 u, melted the middle of the stack at 5000 K, held it at 3200 K for 4.5 ps, cooled it to 1400 K in 9 ps and then to 100 K, and relaxed it. r²SCAN at 500 eV (PAW, Γ point, dipole correction) then relaxed it for up to 12 steps, towards 0.12 eV/Å. Atoms tagged 0 stayed where the potentials put them, and those tagged 2 moved as one body. The undoped stacks' and crystalline oxides' values were calculated beforehand in the DFT code, with the same PAW files. A threshold shift is the vacuum step of a blank, which is the same stack with a layer of HfO₂, less this stack's.", "check_against_measurements": "This method missed its check: for six elements, differences between mean shifts were 0.32 V off, where 0.25 was allowed and predicting no change gives 0.44. That supports a large change's direction, and not its size. The other quantities are unchecked. No measured shift was compared for Ga. No measured shift was compared for Rb.", "limits": "There is no silicon channel, gate metal or fixed charge, and the layer was put at the interface by hand. The potentials have no explicit long-range electrostatics. PET-MAD's energies favour large dipoles more than r²SCAN's do, so it probably exaggerates differences between layers. The slab's free faces can set its gap. The melt's height is fixed by an assumed volume for each oxide, which the added thickness mostly repeats.", "note": "This is one small glass. Its step scatters from glass to glass by 0.6 to 1.2 V, depending on the layer, so only the mean of many is a prediction. A state's shares are as the DFT code divides it among the atoms, and another division would give other shares.", "zero_of_the_shifts": "The blank only adds HfO₂ to HfO₂, which should shift nothing, yet its vacuum step lies 0.26 ± 0.05 V from that of the stack with no layer, for an unknown cause. So the zero of these shifts is unsure by about that much, and those from the blank were mostly more negative than the measured ones.", "threshold_shift_of_all_cells_V": {"mean": -1.394, "standard_error": 0.114, "cells": 125, "mean_from_the_stack_with_no_layer": -1.127}, "r2SCAN": {"vacuum_step_hafnia_less_silica_eV": -1.959, "slab_gap_eV": 2.536, "highest_filled_state_shares": {"O": 0.93, "Si": 0.0, "Hf": 0.0, "Rb": 0.03, "Ga": 0.04}, "lowest_empty_state_shares": {"O": 0.41, "Si": 0.0, "Hf": 0.59, "Rb": 0.0, "Ga": 0.0}, "threshold_shift_V": 0.134, "largest_force_left_eV_per_angstrom": 0.088, "dopants": {"Ga": {"effective_coordination_number": 3.86, "oxygen_bond_angstrom": 1.841, "share_of_its_oxygens_on_Si": 0.62, "share_of_its_oxygens_on_Hf": 0.25}, "Rb": {"effective_coordination_number": 6.01, "oxygen_bond_angstrom": 2.98, "share_of_its_oxygens_on_Si": 0.71, "share_of_its_oxygens_on_Hf": 0.32}}, "Si_O_Si_bridges": 43, "oxygens_on_one_Si": 10, "O_O_bonds": 0}, "structure_from_the_learned_potentials": {"cell_angstrom": [10.5, 10.5, 29.0], "elements": "O Si O O O O O O Si Si O O O Si O O O Si O O Si O O O Si Si O Si Si Si Si O O O O O O Si Si O Si O Si O O O O O Si Si O O O Si O O O Si O O Si O Si O O Si Si O O O O O Hf O O O Hf O O O O O O O O O Hf O Hf O O O O O O O Hf O O O O O Hf O Hf O O O Hf O Hf Hf Hf O O O Hf O Hf Hf O O O Hf Hf O Hf O Hf O O Hf O O O Hf O Hf Hf Hf O Hf O O O Rb Rb O Rb O Rb Rb O O Ga Rb O Ga", "tags": "11000011000111110101000110110001100010001001010111000100100101010110100021211122221122221212212211122111121222221212111121122122212211111212211111111111111111", "positions_angstrom": [[9.189, 5.02, 9.77], [0.781, 1.09, 9.177], [7.84, 9.416, 5.586], [8.157, 5.403, 7.376], [1.144, 0.239, 5.833], [3.814, 4.537, 5.574], [3.894, 6.88, 11.922], [6.903, 1.092, 9.709], [5.002, 1.686, 6.108], [2.759, 5.348, 6.536], [5.724, 2.92, 5.363], [5.084, 2.926, 10.1], [4.641, 0.026, 9.817], [4.879, 10.401, 11.494], [6.324, 5.946, 12.368], [2.575, 7.943, 13.934], [7.448, 3.324, 8.884], [9.973, 5.016, 11.217], [1.737, 1.59, 7.955], [1.596, 8.144, 11.448], [8.158, 5.497, 5.748], [0.932, 2.723, 5.635], [3.029, 6.828, 5.955], [7.318, 3.213, 11.511], [9.143, 7.763, 16.472], [9.995, 9.21, 8.638], [9.946, 8.72, 10.169], [1.116, 3.39, 10.996], [6.322, 9.556, 6.152], [4.019, 7.942, 6.57], [8.679, 4.283, 8.426], [5.196, 5.711, 9.975], [9.054, 5.813, 12.231], [1.177, 5.092, 6.435], [6.14, 9.698, 7.77], [0.122, 8.522, 5.59], [1.403, 0.04, 10.246], [4.744, 5.787, 8.432], [5.435, 4.437, 5.817], [9.903, 0.354, 8.688], [4.93, 5.694, 11.62], [5.652, 0.36, 5.492], [0.051, 3.935, 6.213], [4.591, 1.436, 12.154], [9.838, 3.474, 7.608], [4.387, 4.252, 12.189], [8.956, 8.503, 7.626], [6.257, 9.802, 11.951], [0.601, 9.429, 11.22], [6.726, 2.678, 10.14], [4.578, 7.365, 8.007], [5.369, 8.294, 5.738], [9.338, 4.465, 5.259], [2.908, 8.095, 12.383], [8.583, 6.984, 5.348], [2.973, 9.179, 6.48], [0.408, 2.476, 9.889], [1.333, 9.26, 6.437], [5.412, 1.902, 7.654], [2.548, 2.757, 11.307], [9.041, 8.372, 6.004], [3.656, 9.528, 12.148], [1.845, 1.586, 6.335], [10.397, 7.606, 15.53], [5.596, 4.886, 7.379], [4.165, 2.822, 11.432], [5.728, 0.558, 8.708], [3.397, 1.702, 5.926], [0.031, 10.094, 12.508], [3.217, 5.222, 8.119], [0.969, 8.95, 7.993], [6.674, 5.241, 5.118], [6.48, 7.77, 23.455], [2.201, 9.223, 16.508], [10.436, 6.031, 23.829], [2.965, 2.514, 16.18], [8.188, 9.816, 18.356], [9.448, 4.147, 18.239], [2.378, 9.527, 23.876], [5.183, 9.519, 23.825], [2.696, 4.272, 22.052], [10.477, 4.283, 21.865], [4.115, 9.595, 20.222], [9.372, 2.54, 20.264], [2.378, 6.021, 23.87], [7.952, 0.773, 22.064], [6.478, 0.77, 23.452], [7.624, 9.524, 23.882], [0.36, 4.219, 19.734], [10.483, 0.774, 21.868], [6.66, 2.522, 20.112], [10.428, 2.534, 23.819], [2.702, 0.772, 22.061], [1.658, 0.867, 18.196], [5.233, 7.764, 21.867], [7.955, 7.777, 22.071], [2.868, 9.703, 18.247], [1.367, 2.53, 20.078], [6.938, 0.917, 18.178], [5.226, 4.269, 21.859], [2.372, 2.526, 23.871], [1.33, 6.234, 19.553], [5.441, 0.798, 19.702], [9.441, 7.798, 18.15], [2.892, 2.508, 18.019], [10.485, 7.788, 21.876], [4.239, 4.317, 18.096], [7.949, 4.278, 22.059], [3.816, 6.021, 22.342], [7.619, 2.523, 23.87], [9.067, 6.027, 22.355], [1.228, 4.276, 23.448], [2.872, 5.832, 18.205], [5.232, 0.766, 21.864], [3.831, 7.767, 18.306], [5.181, 6.015, 23.821], [5.182, 7.766, 19.785], [9.449, 0.922, 18.266], [0.104, 7.784, 19.845], [8.159, 5.739, 18.396], [5.177, 2.522, 23.818], [6.544, 9.232, 19.372], [6.532, 6.259, 19.449], [1.234, 7.777, 23.459], [1.229, 0.776, 23.453], [4.091, 5.932, 20.212], [3.818, 9.522, 22.347], [7.624, 6.02, 23.88], [9.062, 2.527, 22.345], [4.227, 0.719, 18.125], [10.434, 9.535, 23.84], [3.813, 2.523, 22.341], [4.175, 2.519, 20.087], [8.256, 9.129, 16.433], [9.29, 9.539, 20.166], [8.099, 2.523, 18.713], [6.927, 4.127, 18.169], [6.474, 4.271, 23.447], [0.36, 0.833, 19.743], [9.071, 9.527, 22.359], [2.703, 7.775, 22.064], [5.432, 4.235, 19.71], [1.649, 4.169, 18.169], [9.297, 6.02, 20.17], [8.168, 6.456, 16.509], [10.377, 4.518, 15.239], [5.261, 3.874, 15.363], [7.802, 3.857, 14.336], [7.334, 7.802, 10.292], [2.325, 6.259, 16.407], [2.165, 0.602, 14.272], [6.559, 8.154, 14.073], [1.348, 9.332, 19.627], [1.068, 5.021, 10.695], [7.622, 4.623, 12.779], [8.375, 1.136, 13.017], [10.357, 3.559, 12.063], [1.767, 7.754, 15.539]]}, "structure_after_r2SCAN": {"cell_angstrom": [10.5, 10.5, 29.0], "elements": "O Si O O O O O O Si Si O O O Si O O O Si O O Si O O O Si Si O Si Si Si Si O O O O O O Si Si O Si O Si O O O O O Si Si O O O Si O O O Si O O Si O Si O O Si Si O O O O O Hf O O O Hf O O O O O O O O O Hf O Hf O O O O O O O Hf O O O O O Hf O Hf O O O Hf O Hf Hf Hf O O O Hf O Hf Hf O O O Hf Hf O Hf O Hf O O Hf O O O Hf O Hf Hf Hf O Hf O O O Rb Rb O Rb O Rb Rb O O Ga Rb O Ga", "tags": "11000011000111110101000110110001100010001001010111000100100101010110100021211122221122221212212211122111121222221212111121122122212211111212211111111111111111", "positions_angstrom": [[9.167, 5.019, 9.782], [0.765, 1.106, 9.166], [7.84, 9.416, 5.586], [8.157, 5.403, 7.376], [1.144, 0.239, 5.833], [3.814, 4.537, 5.574], [3.934, 6.926, 11.864], [6.911, 1.089, 9.707], [5.002, 1.686, 6.108], [2.759, 5.348, 6.536], [5.724, 2.92, 5.363], [5.104, 2.941, 10.073], [4.629, 0.066, 9.791], [4.858, 10.438, 11.454], [6.297, 5.921, 12.419], [2.503, 7.946, 13.768], [7.448, 3.324, 8.884], [9.952, 4.988, 11.219], [1.737, 1.59, 7.955], [1.619, 8.126, 11.25], [8.158, 5.497, 5.748], [0.932, 2.723, 5.635], [3.029, 6.828, 5.955], [7.317, 3.198, 11.533], [8.706, 8.164, 15.958], [9.995, 9.21, 8.638], [9.92, 8.736, 10.166], [1.112, 3.406, 10.949], [6.322, 9.556, 6.152], [4.019, 7.942, 6.57], [8.679, 4.283, 8.426], [5.231, 5.701, 9.965], [9.06, 5.77, 12.266], [1.177, 5.092, 6.435], [6.14, 9.698, 7.77], [0.122, 8.522, 5.59], [1.378, 0.075, 10.256], [4.744, 5.787, 8.432], [5.435, 4.437, 5.817], [9.903, 0.354, 8.688], [4.944, 5.704, 11.595], [5.652, 0.36, 5.492], [0.051, 3.935, 6.213], [4.565, 1.468, 12.127], [9.838, 3.474, 7.608], [4.33, 4.278, 12.134], [8.956, 8.503, 7.626], [6.211, 9.831, 11.962], [0.598, 9.412, 11.178], [6.745, 2.674, 10.147], [4.578, 7.365, 8.007], [5.369, 8.294, 5.738], [9.338, 4.465, 5.259], [2.886, 8.119, 12.232], [8.583, 6.984, 5.348], [2.973, 9.179, 6.48], [0.384, 2.503, 9.85], [1.333, 9.26, 6.437], [5.412, 1.902, 7.654], [2.545, 2.758, 11.22], [9.041, 8.372, 6.004], [3.618, 9.564, 12.072], [1.845, 1.586, 6.335], [9.969, 8.029, 15.032], [5.596, 4.886, 7.379], [4.158, 2.844, 11.374], [5.739, 0.567, 8.691], [3.397, 1.702, 5.926], [0.08, 9.991, 12.53], [3.217, 5.222, 8.119], [0.969, 8.95, 7.993], [6.674, 5.241, 5.118], [6.077, 8.162, 22.966], [1.822, 9.631, 16.026], [10.033, 6.424, 23.339], [2.56, 2.957, 15.729], [7.794, 10.218, 17.857], [9.059, 4.562, 17.752], [1.975, 9.92, 23.386], [4.78, 9.911, 23.335], [2.294, 4.665, 21.562], [10.074, 4.676, 21.376], [3.712, 9.99, 19.732], [8.949, 2.93, 19.762], [1.976, 6.414, 23.38], [7.55, 1.166, 21.575], [6.076, 1.163, 22.962], [7.222, 9.916, 23.392], [-0.058, 4.6, 19.27], [10.08, 1.167, 21.379], [6.267, 2.914, 19.592], [10.026, 2.927, 23.33], [2.3, 1.165, 21.571], [1.283, 1.264, 17.749], [4.83, 8.157, 21.377], [7.552, 8.17, 21.581], [2.473, 10.085, 17.773], [0.938, 2.905, 19.643], [6.546, 1.308, 17.678], [4.823, 4.662, 21.369], [1.97, 2.919, 23.381], [0.921, 6.608, 19.171], [5.054, 1.188, 19.2], [9.029, 8.175, 17.636], [2.515, 2.902, 17.569], [10.082, 8.181, 21.386], [3.85, 4.725, 17.631], [7.546, 4.671, 21.569], [3.414, 6.414, 21.852], [7.217, 2.916, 23.381], [8.664, 6.42, 21.865], [0.826, 4.668, 22.959], [2.457, 6.229, 17.828], [4.829, 1.158, 21.374], [3.47, 8.155, 17.814], [4.779, 6.407, 23.331], [4.806, 8.168, 19.299], [9.065, 1.306, 17.759], [-0.326, 8.161, 19.353], [7.76, 6.138, 17.876], [4.775, 2.915, 23.328], [6.151, 9.64, 18.888], [6.134, 6.659, 18.947], [0.832, 8.17, 22.969], [0.826, 1.169, 22.964], [3.7, 6.337, 19.74], [3.415, 9.915, 21.858], [7.222, 6.413, 23.39], [8.66, 2.92, 21.856], [3.85, 1.096, 17.622], [10.032, 9.928, 23.35], [3.41, 2.916, 21.851], [3.779, 2.907, 19.596], [7.841, 9.548, 15.933], [8.884, 9.927, 19.671], [7.71, 2.924, 18.179], [6.528, 4.532, 17.682], [6.072, 4.664, 22.957], [-0.045, 1.213, 19.256], [8.668, 9.92, 21.87], [2.3, 8.168, 21.574], [5.054, 4.636, 19.217], [1.272, 4.539, 17.766], [8.866, 6.425, 19.681], [7.69, 6.888, 16.005], [10.452, 4.621, 14.986], [5.092, 3.989, 15.065], [7.751, 3.824, 14.383], [7.366, 7.815, 10.451], [1.712, 6.688, 16.14], [2.026, 0.979, 13.861], [5.656, 8.257, 14.173], [0.935, 9.69, 19.116], [1.044, 5.036, 10.686], [7.616, 4.604, 12.827], [8.306, 0.999, 13.105], [10.38, 3.532, 12.05], [1.319, 8.138, 15.122]]}, "run_times": ["melt and quench of 2 cells with the learned potential PET-MAD, 64 runs (158 atoms): 2,617 to 5,335 s each on 4 vCPUs (AMD EPYC, Intel Xeon).", "r²SCAN relaxation, 125 runs (158 atoms): 124 to 1,173 s each on 16 vCPUs (AMD EPYC, Intel Xeon).", "HSE06 single point, 4 runs (158 atoms): 615 to 832 s each on 16 vCPUs (Intel Xeon)."]}